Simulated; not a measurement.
{"formula": "La6RhIrPt2", "space_group": "R3", "property": "Mössbauer parameters", "of": {"nucleus": "193Ir"}, "method": {"name": "r²SCAN", "program": "dft", "known_error": "These runs use's own PAW data, which differ from the ground state's."}, "notes": ["Spin–orbit coupling is left out, which can move the gradients at and beside Ir and Pt. In our tests it moved some heavy elements' by next to nothing, and Bi's in Bi₂Se₃ by over half."], "values": {"sites": {"Ir": {"isomer_shift_mm_per_s": 3.65, "quadrupole_splitting_mm_per_s": -0.34, "Vzz_1e21_V_per_m2": -2.19, "asymmetry": 0, "Vzz_axis": "along c"}}}, "structure": {"cell": {"a": 7.288, "c": 20.268}, "sites": [["La", "9b", 0.0055, 0.3485, 0], ["La", "9b", 0.0125, 0.6818, 0.8335], ["Rh", "3a", 0, 0, 0.747], ["Ir", "3a", 0, 0, 0.2471], ["Pt", "3a", 0, 0, 0.423], ["Pt", "3a", 0, 0, 0.922]], "relaxed_in": "r²SCAN", "starting_structure": "a calculated one from the Alexandria database"}, "ground_state": {"method": "r²SCAN", "program": "dft", "energy_above_hull_meV_per_atom": 46, "magnetic_order": "none"}, "notes_on_the_results": {"notes": ["The parameters are for atoms at rest. Velocities are for the γ ray of 73 keV. The splitting has the sign of eQVzz, for the ground level's tabulated quadrupole moment Q of +751 mb (Stone, IAEA, INDC(NDS)-0833, 2021).", "By Löwdin's projections in the DFT code, Ir's d orbitals hold 8.13 electrons, and dxy + dx²−y² − (dxz + dyz)/2 − dz² is +0.01, with z along the axis of Vzz. These counts move charge from anions to cations, so they compare only between sites with like neighbours, and to about 0.03 electron. A positive imbalance makes Vzz more positive, but uneven p orbitals, which aren't counted, often outweigh it.", "The isomer shift is against Ir metal, from the density at the nucleus by a straight line that is fitted to the measured shifts of 7 sites. So few sites make the known error itself unsure, and five of them are complex ions, which we calculated in salts of our own choice."]}, "run_times": {"this_property": ["r²SCAN single point with electric field gradients (10 atoms, 11×11×11 k-mesh): 60 s on 16 vCPUs (Intel Xeon).", "r²SCAN single point with electric field gradients on a coarser k-mesh as a check (10 atoms, 9×9×9 k-mesh): 5.0 min on 4 vCPUs (Intel Xeon).", "r²SCAN single point (10 atoms, 324 k-points): 20 s on 16 vCPUs (AMD EPYC).", "Together these used 41 vCPU-minutes."]}}